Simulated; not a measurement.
{"formula": "AcZnAsO", "space_group": "P4/nmm", "property": "effective masses", "method": {"name": "r²SCAN without spin–orbit coupling or phonons, as the bare bands' conductivity masses, averaged over each edge's carriers at 300 K", "program": "The DFT code and BoltzTraP2 26.3.1", "known_error": "In our tests against HSE06 with spin–orbit coupling, r²SCAN's mean masses were 8% off for the electrons of 12 semiconductors and 13% off for the holes of nine, which were mostly too light."}, "notes": ["A carrier's mass is the harmonic mean over directions.", "The distance to the next band is the least at one k-point, among the states within 0.1 eV of the edge.", "Spin–orbit coupling on its heavy atoms can change the masses markedly.", "The remaining notes are on the crystal's structure and ground state.", "With spin–orbit coupling a gap in r²SCAN is usually too narrow, so it needn't be nearer the real one than the gap without."], "values": {"electron_mass_mₑ": 0.24, "electron_masses_by_direction_mₑ": {"in the ab plane": 0.17, "along c": 1.6}, "electron_density_of_states_mass_mₑ": 0.34, "effective_density_of_conduction_states_at_300_K_per_cm3": 4.9e+18, "conduction_bottom_at": "Γ", "distance_to_the_next_conduction_band_eV": 0.86, "hole_mass_mₑ": 0.45, "hole_masses_by_direction_mₑ": {"in the ab plane": 0.31, "along c": 3.6}, "hole_density_of_states_mass_mₑ": 1.7, "effective_density_of_valence_states_at_300_K_per_cm3": 5.5e+19, "valence_top_at": "Γ", "distance_to_the_next_valence_band_eV": 0.0}, "structure": {"origin_choice": 2, "cell": {"a": 4.181, "c": 9.337}, "sites": [["Ac", "2c", 0.25, 0.25, 0.3608], ["Zn", "2a", 0.75, 0.25, 0], ["As", "2c", 0.25, 0.25, 0.8393], ["O", "2b", 0.75, 0.25, 0.5]], "relaxed_in": "r²SCAN", "starting_structure": "a calculated one from the Open Quantum Materials Database"}, "ground_state": {"method": "r²SCAN", "program": "dft", "energy_above_hull_meV_per_atom": 0, "magnetic_order": "none"}, "notes_on_the_results": {"notes": ["Two bands meet at the valence top, to within 5 meV.", "The remaining notes are on the crystal's structure and ground state.", "At its size, the gap in r²SCAN is typically 20 to 40% too narrow, by our tests, and can be under half the real one."]}, "run_times": {"this_property": ["r²SCAN single point with band energies, 3 runs (8 atoms, 128 k-points): from 15 s (bands at 1 k-point) to 29 s (bands at 89 k-points) on 4 vCPUs (Intel Xeon), summing to 63 s.", "r²SCAN single point with band energies, 4 runs (8 atoms, 128 k-points): from 9 s to 19 s (both of those: bands at 320 k-points) on 16 vCPUs, summing to 54 s.", "BoltzTraP2, band interpolation and Boltzmann transport (8 atoms, 4 bands, 575 irreducible k-points): 13 s on 4 vCPUs (AMD EPYC).", "Together these used 19 vCPU-minutes."]}}